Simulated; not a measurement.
{"formula": "Cs2Ni3S4", "space_group": "P6_3/mmc", "property": "point defect", "of": {"defect": "O on S's site", "site": ["S", "4e", 0, 0, 0.1548]}, "method": {"name": "r²SCAN+rVV10 supercell at one k-point, searched from several starting structures in PBEsol, corrected for its size, and set against HSE06's band edges", "program": "VASP 6.6.1, with our DFT code for the band edges and the permittivity, and pydefect 0.10.1 for the correction", "known_error": "This sort of defect wasn't checked systematically, but donors' levels deeper than 0.1 eV were 0.4 eV from measured ones on average, and anion vacancies' 0.6 eV, and localised holes were up to 0.8 eV too deep; formation energies were 0.5 eV off for Schottky and Frenkel pairs, nearly all in halides, and a like calculation of neutral oxygen vacancies was 0.8 eV off."}, "notes": ["Charges from +2 to −2 were calculated, in a supercell of 54 atoms whose images lie 10.1 Å apart. There, at one mean-value k-point, away from Γ, VASP relaxed 13 defect structures with PBEsol, and then, with r²SCAN+rVV10, the best at each charge that the defect held. A relaxation stops, often at its first step in the second functional, once it is predicted to gain under 4 meV more in the first or 8 meV in the second, and that gain is counted. One that runs out of steps may have up to 50 meV left. The size correction (after Kumagai and Oba) uses a static permittivity of 6.4 to 8.9 by axis. Of two sites it is on the one that is lowest at a charge of 0, by 0.02 eV in PBEsol. Its other charges were started only there, and on another site its levels may differ.", "O₂ is taken as no richer than at 1000 K and 1 bar, and all else is at 0 K.", "The remaining notes are on the crystal's structure and ground state.", "The gap in r²SCAN+rVV10 is typically 20 to 30% too narrow, by our tests."], "caution": "Some of these results are doubtful; see the notes after them.", "values": {"host_band_gap_eV": 2.38, "stable_charges": [1, 0], "transition_levels": [{"charges": "+1/0", "above_valence_band_eV": 0.1, "below_conduction_band_eV": 2.28}], "formation_energy_with_fermi_level_at_valence_band_top_eV": {"+1": 0.68, "0": 0.78}, "formation_energy_with_fermi_level_in_mid_gap_eV": 0.78, "growth_for_these_energies": {"favours_the_defect": "most", "chemical_potentials_from_elements_at_0_K_eV": {"O": -2.73, "S": -1.44}, "in_equilibrium_with": ["elemental Ni", "solid Cs₂S from the Materials Project", "solid Cs₂SO₄ from the Materials Project"]}, "unpaired_electrons": {"+1": 1, "0": 0}}, "structure": {"cell": {"a": 5.81, "c": 14.951}, "sites": [["Cs", "4f", "1/3", "2/3", 0.0877], ["Ni", "6h", 0.8337, 0.6674, 0.25], ["S", "4e", 0, 0, 0.1548], ["S", "4f", "1/3", "2/3", 0.6548]], "relaxed_in": "r²SCAN+rVV10", "starting_structure": "a calculated one from the Materials Project"}, "ground_state": {"method": "r²SCAN+rVV10", "program": "our DFT code", "energy_above_hull_meV_per_atom": 0, "magnetic_order": "none"}, "notes_on_the_results": {"notes": ["Aligned by the mean electrostatic potential, HSE06's valence-band top lies 0.76 eV below r²SCAN+rVV10's, and its conduction-band bottom 0.53 eV above r²SCAN+rVV10's, whose gap is 1.09 eV with the supercell's settings. Unless it is said below, a deep level stays put while those edges move, so its depth changes by that edge's shift.", "At the level (+1/0) the hole is localised on and around one Ni (one with 1 O and 3 S neighbours). Its energy is taken from the orbital that it empties, in the distorted cell with that orbital filled, since r²SCAN would spread it out, and moves with the valence-band top from r²SCAN to HSE06. In our tests holes that spread this far over their neighbours came out 0.2 to 0.3 eV too deep in a cell of the usual size.", "At a charge of 0, it has 3 Ni at 1.92 Å, where S had 3 Ni at 2.20 Å, and lies 0.4 Å off the site. At a charge of +1 the defect has the localised hole. 28% of its orbital is on one Ni, with 39% in all on two more Ni nearby. The first Ni's bond to O, of 1.92 Å, shortens by 0.02 Å, and its 3 bonds to S, of 2.18 to 2.23 Å, change by between −0.01 and +0.01 Å.", "These further numbers aren't settled. The distortion that traps the hole costs 0.17 eV, so that its light would peak at 2.11 eV.", "At a charge of +1 the hole is no deeper than so loose a carrier can come out too deep, so it may not be localised at all. The level (+1/0) lies so near the valence-band top that the charge +1 may not be stable. An electron that might trap itself beside it wasn't sought. Only the nearest neighbours are listed, so longer bonds may be left out.", "Another form of this crystal is 3 meV per atom lower, so this one may be unstable to a distortion that this supercell can't hold."]}, "run_times": {"this_property": ["Our DFT code, r²SCAN single point, 2 runs (18 atoms): 14 s (32 k-points) and 19 s (147 k-points) on 4 vCPUs (AMD EPYC).", "Our DFT code, r²SCAN single point with band energies, 3 runs (18 atoms, 32 k-points): from 10 s (bands at 33 k-points) to 11 s (bands at 42 k-points) on 16 vCPUs (AMD EPYC), summing to 31 s.", "Our DFT code, HSE06 single point with band energies (18 atoms, 50 k-points, bands at 3 k-points): 3.4 min on 16 vCPUs (AMD EPYC).", "Our DFT code, r²SCAN single point with band energies (18 atoms, 50 k-points, bands at 4 k-points): 12 s on 4 vCPUs (AMD EPYC).", "Our DFT code, r²SCAN DFPT Γ-point phonons, permittivity and Born charges with their ground state (18 atoms, 81 k-points, further k-points of its own for the field's response): 85 s on 16 vCPUs (AMD EPYC).", "pydefect, finite-size charge corrections, 15 runs: 2 to 4 s each on 4 vCPUs (AMD EPYC), summing to 37 s.", "Its runs, timed or not, include those on the perfect crystal, and any on an element, but not those behind its hull of competing phases."]}}